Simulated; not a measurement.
{"material": "amorphous Hf₀.₈Ga₀.₂O₁.₉ on 4H-SiC", "family": "amorphous insulators on GaN and silicon carbide", "design": {"channel": "4H-SiC", "host": "Hf", "guest": "Ga", "share": 0.2, "nitrogen": 0}, "what": "one periodic stack of amorphous Hf₀.₈Ga₀.₂O₁.₉ and 4H-SiC(0001), with two interfaces", "formula": "Ga6Hf24C120H24O69Si120", "method": "Quenched from the melt with the learned potential PET-MAD, and partly relaxed in r²SCAN with the channel's inner planes held. The barriers use this stack's line-up, HSE06 edges for the channel, and dielectric-dependent PBE0 edges for the vibrating glass. The channel is two mirrored halves, whose backs are capped with hydrogen and face each other across a gap.", "check_against_measurements": {"summary": "Barriers for holes were compared with 18 photoemission values from three groups, mostly of simple oxides on GaN. A change of insulator within one group's values was 0.63 eV off, against 1.03 eV for predicting no change, but among the metal oxides alone it was hardly better than predicting no change. Barriers for electrons failed the same check (1.6 eV off, no better than no change), and oxynitrides, the interface's own dipole and the other properties are unchecked.", "properties": {"barrier for holes": {"bar": "missed, with an error in a change of 0.63 eV, where 0.5 was allowed and predicting no change gives 1.03", "least_change_taken_as_resolved": "0.65 eV"}}, "failed": {"barrier for electrons": "an error in a change of 1.63 eV, against a bar of 0.50 and 1.60 for predicting no change"}}, "known_limit": "Against 12 measured cases on GaN and SiC, ten of this method's conduction edges were within about 0.8 eV, as often high as low. MgO's was about 3 eV too low, and that of an oxide of Al and Ti 1.5 eV too high. So a change in the barrier for electrons between insulators was no better than predicting none.", "caveats": ["By our own rule, a cell is partly crystallised if its cations' strongest Bragg peak is over half a perfect crystal's. Glassy ones have 0.15 to 0.4 of it, and some lie between.", "The hybrid's gaps of these glasses can miss those of real films by about 2 eV either way. Silica's is 9.9 eV against a measured 8.9 (Afanas'ev and Stesmans, 2000), and MgO's barriers on GaN are 2.3 eV for holes and 0.1 for electrons, against a measured 1.2 and 2.8 (Supardan and colleagues, 2019)."], "against_photoemission": "This very pair wasn't compared. In the check's HfO₂ on 4H-SiC, the insulator's conduction edge over the channel's valence edge is 0.23 eV above one group's measured value, and the barrier for holes is 0.57 eV above one group's measured value. This design may miss by another amount.", "quench_ps": 13.8, "partly_crystallised": false, "strongest_bragg_peak_of_the_cations": 0.308, "barriers_ev": {"electrons": 0.173, "holes": 2.409}, "r2scan_gap_at_one_k_point_ev": 2.027, "largest_force_left_ev_angstrom": 0.625, "structure_from_learned_potential": {"lattice_angstrom": [[9.228, 5.328, 0.0], [-9.228, 5.328, 0.0], [0.0, 0.0, 43.673]], "sites_fractional": [["Si", 0.9972, 0.5079, 0.6269], ["Si", 0.1658, 0.8391, 0.6286], ["Si", 0.9983, 0.0061, 0.6279], ["Si", 0.1633, 0.342, 0.627], ["Si", 0.3312, 0.6739, 0.6285], ["Si", 0.3307, 0.1758, 0.6285], ["Si", 0.4995, 0.5068, 0.6275], ["Si", 0.667, 0.8434, 0.6285], ["Si", 0.4981, 0.0082, 0.6289], ["Si", 0.665, 0.3404, 0.6279], ["Si", 0.8288, 0.6698, 0.6287], ["Si", 0.8309, 0.1727, 0.6272], ["C", 0.166, 0.6734, 0.6129], ["C", 0.3321, 0.0075, 0.6143], ["C", 0.1642, 0.1736, 0.6134], ["C", 0.3325, 0.5067, 0.6133], ["C", 0.4993, 0.8408, 0.6145], ["C", 0.4986, 0.3394, 0.6132], ["C", 0.665, 0.6743, 0.6139], ["C", 0.8323, 0.0058, 0.613], ["C", 0.6637, 0.1721, 0.6134], ["C", 0.8305, 0.5055, 0.6131], ["C", 0.9979, 0.8371, 0.6143], ["C", 0.9973, 0.3393, 0.613], ["Si", 0.1667, 0.668, 0.5701], ["Si", 0.3333, 0.0014, 0.5705], ["Si", 0.1663, 0.1679, 0.5701], ["Si", 0.3332, 0.5012, 0.57], ["Si", 0.4999, 0.8347, 0.5705], ["Si", 0.4997, 0.3342, 0.5701], ["Si", 0.6664, 0.6681, 0.5703], ["Si", 0.833, 0.0006, 0.57], ["Si", 0.6657, 0.1673, 0.5702], ["Si", 0.8328, 0.5011, 0.57], ["Si", 0.9996, 0.8335, 0.5706], ["Si", 0.9996, 0.3341, 0.5699], ["C", 0.1667, 0.5, 0.5555], ["C", 0.3333, 0.8333, 0.5555], ["C", 0.1667, 1.0, 0.5555], ["C", 0.3333, 0.3333, 0.5555], ["C", 0.5, 0.6667, 0.5555], ["C", 0.5, 0.1667, 0.5555], ["C", 0.6667, 0.5, 0.5555], ["C", 0.8333, 0.8333, 0.5555], ["C", 0.6667, 1.0, 0.5555], ["C", 0.8333, 0.3333, 0.5555], ["C", 0.0, 0.6667, 0.5555], ["C", 0.0, 0.1667, 0.5555], ["Si", 0.1667, 0.5, 0.5122], ["Si", 0.3333, 0.8333, 0.5122], ["Si", 0.1667, 1.0, 0.5122], ["Si", 0.3333, 0.3333, 0.5122], ["Si", 0.5, 0.6667, 0.5122], ["Si", 0.5, 0.1667, 0.5122], ["Si", 0.6667, 0.5, 0.5122], ["Si", 0.8333, 0.8333, 0.5122], ["Si", 0.6667, 1.0, 0.5122], ["Si", 0.8333, 0.3333, 0.5122], ["Si", 0.0, 0.6667, 0.5122], ["Si", 0.0, 0.1667, 0.5122], ["C", 0.1667, 0.6667, 0.4977], ["C", 0.3333, 0.0, 0.4977], ["C", 0.1667, 0.1667, 0.4977], ["C", 0.3333, 0.5, 0.4977], ["C", 0.5, 0.8333, 0.4977], ["C", 0.5, 0.3333, 0.4977], ["C", 0.6667, 0.6667, 0.4977], ["C", 0.8333, 0.0, 0.4977], ["C", 0.6667, 0.1667, 0.4977], ["C", 0.8333, 0.5, 0.4977], ["C", 0.0, 0.8333, 0.4977], ["C", 0.0, 0.3333, 0.4977], ["Si", 0.1667, 0.6667, 0.4545], ["Si", 0.3333, 0.0, 0.4545], ["Si", 0.1667, 0.1667, 0.4545], ["Si", 0.3333, 0.5, 0.4545], ["Si", 0.5, 0.8333, 0.4545], ["Si", 0.5, 0.3333, 0.4545], ["Si", 0.6667, 0.6667, 0.4545], ["Si", 0.8333, 0.0, 0.4545], ["Si", 0.6667, 0.1667, 0.4545], ["Si", 0.8333, 0.5, 0.4545], ["Si", 0.0, 0.8333, 0.4545], ["Si", 0.0, 0.3333, 0.4545], ["C", 1.0, 0.5, 0.4402], ["C", 0.1667, 0.8333, 0.4402], ["C", 0.0, 0.0, 0.4402], ["C", 0.1667, 0.3333, 0.4402], ["C", 0.3333, 0.6667, 0.4402], ["C", 0.3333, 0.1667, 0.4402], ["C", 0.5, 0.5, 0.4402], ["C", 0.6667, 0.8333, 0.4402], ["C", 0.5, 1.0, 0.4402], ["C", 0.6667, 0.3333, 0.4402], ["C", 0.8333, 0.6667, 0.4402], ["C", 0.8333, 0.1667, 0.4402], ["Si", 1.0, 0.5, 0.3969], ["Si", 0.1667, 0.8333, 0.3969], ["Si", 0.0, 0.0, 0.3969], ["Si", 0.1667, 0.3333, 0.3969], ["Si", 0.3333, 0.6667, 0.3969], ["Si", 0.3333, 0.1667, 0.3969], ["Si", 0.5, 0.5, 0.3969], ["Si", 0.6667, 0.8333, 0.3969], ["Si", 0.5, 1.0, 0.3969], ["Si", 0.6667, 0.3333, 0.3969], ["Si", 0.8333, 0.6667, 0.3969], ["Si", 0.8333, 0.1667, 0.3969], ["C", 0.1667, 0.6667, 0.3824], ["C", 0.3333, 0.0, 0.3824], ["C", 0.1667, 0.1667, 0.3824], ["C", 0.3333, 0.5, 0.3824], ["C", 0.5, 0.8333, 0.3824], ["C", 0.5, 0.3333, 0.3824], ["C", 0.6667, 0.6667, 0.3824], ["C", 0.8333, 0.0, 0.3824], ["C", 0.6667, 0.1667, 0.3824], ["C", 0.8333, 0.5, 0.3824], ["C", 0.0, 0.8333, 0.3824], ["C", 0.0, 0.3333, 0.3824], ["H", 0.1667, 0.6667, 0.3579], ["H", 0.3333, 0.0, 0.3579], ["H", 0.1667, 0.1667, 0.3579], ["H", 0.3333, 0.5, 0.3579], ["H", 0.5, 0.8333, 0.3579], ["H", 0.5, 0.3333, 0.3579], ["H", 0.6667, 0.6667, 0.3579], ["H", 0.8333, 0.0, 0.3579], ["H", 0.6667, 0.1667, 0.3579], ["H", 0.8333, 0.5, 0.3579], ["H", 0.0, 0.8333, 0.3579], ["H", 0.0, 0.3333, 0.3579], ["Si", 0.0024, 0.4989, 0.0007], ["Si", 0.1696, 0.8309, 0.0003], ["Si", 0.007, 0.0007, 0.9986], ["Si", 0.1632, 0.3279, 0.9984], ["Si", 0.3338, 0.6663, 0.9999], ["Si", 0.3371, 0.1669, 0.0007], ["Si", 0.5017, 0.4994, 1.0], ["Si", 0.6703, 0.8326, 0.9998], ["Si", 0.5038, 0.9959, 0.0005], ["Si", 0.668, 0.3312, 0.0008], ["Si", 0.8366, 0.6648, 0.0002], ["Si", 0.8335, 0.1669, 0.0008], ["C", 0.1683, 0.6661, 0.0149], ["C", 0.3364, 0.998, 0.014], ["C", 0.1695, 0.166, 0.0142], ["C", 0.332, 0.4969, 0.0128], ["C", 0.5025, 0.8309, 0.0148], ["C", 0.5025, 0.3333, 0.0146], ["C", 0.6697, 0.6659, 0.0142], ["C", 0.8384, 0.0004, 0.0134], ["C", 0.6666, 0.1648, 0.0146], ["C", 0.8343, 0.4978, 0.0147], ["C", 0.0029, 0.8331, 0.0135], ["C", 0.0006, 0.3321, 0.0146], ["Si", 0.1671, 0.6668, 0.0578], ["Si", 0.3337, 0.9994, 0.0576], ["Si", 0.1668, 0.1666, 0.0574], ["Si", 0.3328, 0.4992, 0.0569], ["Si", 0.5003, 0.8329, 0.0577], ["Si", 0.5004, 0.3335, 0.0578], ["Si", 0.6672, 0.6666, 0.0575], ["Si", 0.8346, 0.0001, 0.0572], ["Si", 0.6666, 0.1664, 0.0579], ["Si", 0.8333, 0.4996, 0.0578], ["Si", 0.0004, 0.8336, 0.0573], ["Si", 0.0003, 0.3331, 0.0576], ["C", 0.1667, 0.5, 0.0719], ["C", 0.3333, 0.8333, 0.0719], ["C", 0.1667, 1.0, 0.0719], ["C", 0.3333, 0.3333, 0.0719], ["C", 0.5, 0.6667, 0.0719], ["C", 0.5, 0.1667, 0.0719], ["C", 0.6667, 0.5, 0.0719], ["C", 0.8333, 0.8333, 0.0719], ["C", 0.6667, 1.0, 0.0719], ["C", 0.8333, 0.3333, 0.0719], ["C", 0.0, 0.6667, 0.0719], ["C", 0.0, 0.1667, 0.0719], ["Si", 0.1667, 0.5, 0.1153], ["Si", 0.3333, 0.8333, 0.1153], ["Si", 0.1667, 1.0, 0.1153], ["Si", 0.3333, 0.3333, 0.1153], ["Si", 0.5, 0.6667, 0.1153], ["Si", 0.5, 0.1667, 0.1153], ["Si", 0.6667, 0.5, 0.1153], ["Si", 0.8333, 0.8333, 0.1153], ["Si", 0.6667, 1.0, 0.1153], ["Si", 0.8333, 0.3333, 0.1153], ["Si", 0.0, 0.6667, 0.1153], ["Si", 0.0, 0.1667, 0.1153], ["C", 0.1667, 0.6667, 0.1297], ["C", 0.3333, 0.0, 0.1297], ["C", 0.1667, 0.1667, 0.1297], ["C", 0.3333, 0.5, 0.1297], ["C", 0.5, 0.8333, 0.1297], ["C", 0.5, 0.3333, 0.1297], ["C", 0.6667, 0.6667, 0.1297], ["C", 0.8333, 0.0, 0.1297], ["C", 0.6667, 0.1667, 0.1297], ["C", 0.8333, 0.5, 0.1297], ["C", 0.0, 0.8333, 0.1297], ["C", 0.0, 0.3333, 0.1297], ["Si", 0.1667, 0.6667, 0.173], ["Si", 0.3333, 0.0, 0.173], ["Si", 0.1667, 0.1667, 0.173], ["Si", 0.3333, 0.5, 0.173], ["Si", 0.5, 0.8333, 0.173], ["Si", 0.5, 0.3333, 0.173], ["Si", 0.6667, 0.6667, 0.173], ["Si", 0.8333, 0.0, 0.173], ["Si", 0.6667, 0.1667, 0.173], ["Si", 0.8333, 0.5, 0.173], ["Si", 0.0, 0.8333, 0.173], ["Si", 0.0, 0.3333, 0.173], ["C", 1.0, 0.5, 0.1872], ["C", 0.1667, 0.8333, 0.1872], ["C", 0.0, 0.0, 0.1872], ["C", 0.1667, 0.3333, 0.1872], ["C", 0.3333, 0.6667, 0.1872], ["C", 0.3333, 0.1667, 0.1872], ["C", 0.5, 0.5, 0.1872], ["C", 0.6667, 0.8333, 0.1872], ["C", 0.5, 1.0, 0.1872], ["C", 0.6667, 0.3333, 0.1872], ["C", 0.8333, 0.6667, 0.1872], ["C", 0.8333, 0.1667, 0.1872], ["Si", 1.0, 0.5, 0.2306], ["Si", 0.1667, 0.8333, 0.2306], ["Si", 0.0, 0.0, 0.2306], ["Si", 0.1667, 0.3333, 0.2306], ["Si", 0.3333, 0.6667, 0.2306], ["Si", 0.3333, 0.1667, 0.2306], ["Si", 0.5, 0.5, 0.2306], ["Si", 0.6667, 0.8333, 0.2306], ["Si", 0.5, 1.0, 0.2306], ["Si", 0.6667, 0.3333, 0.2306], ["Si", 0.8333, 0.6667, 0.2306], ["Si", 0.8333, 0.1667, 0.2306], ["C", 0.1667, 0.6667, 0.245], ["C", 0.3333, 0.0, 0.245], ["C", 0.1667, 0.1667, 0.245], ["C", 0.3333, 0.5, 0.245], ["C", 0.5, 0.8333, 0.245], ["C", 0.5, 0.3333, 0.245], ["C", 0.6667, 0.6667, 0.245], ["C", 0.8333, 0.0, 0.245], ["C", 0.6667, 0.1667, 0.245], ["C", 0.8333, 0.5, 0.245], ["C", 0.0, 0.8333, 0.245], ["C", 0.0, 0.3333, 0.245], ["H", 0.1667, 0.6667, 0.2695], ["H", 0.3333, 0.0, 0.2695], ["H", 0.1667, 0.1667, 0.2695], ["H", 0.3333, 0.5, 0.2695], ["H", 0.5, 0.8333, 0.2695], ["H", 0.5, 0.3333, 0.2695], ["H", 0.6667, 0.6667, 0.2695], ["H", 0.8333, 0.0, 0.2695], ["H", 0.6667, 0.1667, 0.2695], ["H", 0.8333, 0.5, 0.2695], ["H", 0.0, 0.8333, 0.2695], ["H", 0.0, 0.3333, 0.2695], ["O", 0.4961, 0.5062, 0.6656], ["Hf", 0.3198, 0.8981, 0.6996], ["O", 0.9252, 0.8738, 0.7854], ["O", 0.7124, 0.0899, 0.9065], ["O", 0.8546, 0.0803, 0.7231], ["O", 0.4628, 0.9293, 0.82], ["O", 0.4062, 0.6183, 0.8357], ["Hf", 0.2308, 0.0085, 0.9324], ["O", 0.8105, 0.2148, 0.8487], ["Hf", 0.748, 0.7206, 0.7555], ["O", 0.8204, 0.1683, 0.6641], ["O", 0.9997, 0.5145, 0.6639], ["O", 0.6702, 0.2154, 0.7218], ["O", 0.8267, 0.1685, 0.9631], ["Ga", 0.5034, 0.8034, 0.9431], ["Hf", 0.3306, 0.3587, 0.6903], ["O", 0.8097, 0.6587, 0.6661], ["Hf", 0.9677, 0.1495, 0.9367], ["O", 0.3, 0.4956, 0.7205], ["O", 0.4517, 0.322, 0.7236], ["Hf", 0.264, 0.4769, 0.802], ["O", 0.0272, 0.2776, 0.9003], ["O", 0.8394, 0.6518, 0.9625], ["Ga", 0.9661, 0.0558, 0.7998], ["Hf", 0.8923, 0.3362, 0.8128], ["O", 0.5955, 0.679, 0.7215], ["Hf", 0.9379, 0.7289, 0.8147], ["Hf", 0.5981, 0.1545, 0.9291], ["O", 0.1355, 0.1867, 0.7793], ["O", 0.5764, 0.3269, 0.9049], ["O", 0.506, 0.9027, 0.7208], ["Ga", 0.41, 0.2862, 0.8817], ["O", 0.8584, 0.5169, 0.9107], ["O", 0.0232, 0.0111, 0.9603], ["O", 0.1153, 0.4101, 0.838], ["O", 0.1447, 0.1937, 0.7205], ["O", 0.71, 0.3268, 0.8], ["Hf", 0.7856, 0.5413, 0.8708], ["O", 0.6553, 0.8523, 0.8478], ["O", 0.4962, 0.7499, 0.9038], ["O", 0.5181, 0.991, 0.9623], ["O", 0.3359, 0.6804, 0.9627], ["O", 0.9185, 0.5438, 0.835], ["Hf", 0.1444, 0.5276, 0.6935], ["O", 0.3409, 0.1597, 0.9634], ["O", 0.3214, 0.6746, 0.6657], ["O", 0.4086, 0.1585, 0.7864], ["O", 0.908, 0.9905, 0.8997], ["O", 0.6752, 0.8559, 0.6669], ["O", 0.8785, 0.8423, 0.7194], ["Hf", 0.0076, 0.2559, 0.7484], ["Hf", 0.0423, 0.9567, 0.8733], ["O", 0.3402, 0.6663, 0.7814], ["O", 0.4039, 0.0306, 0.9125], ["Ga", 0.9816, 0.0268, 0.7041], ["O", 0.3263, 0.1959, 0.6656], ["O", 0.663, 0.3471, 0.6651], ["Hf", 0.685, 0.0673, 0.6981], ["O", 0.1432, 0.9068, 0.8315], ["Hf", 0.659, 0.3818, 0.709], ["Hf", 0.7908, 0.0437, 0.8686], ["O", 0.8772, 0.7513, 0.8556], ["O", 0.6667, 0.8323, 0.9625], ["O", 0.1689, 0.8301, 0.9617], ["O", 0.4985, 0.0108, 0.6675], ["O", 0.6844, 0.6239, 0.8999], ["O", 0.969, 0.0515, 0.8419], ["O", 0.7402, 0.6022, 0.7959], ["Hf", 0.4301, 0.7035, 0.7388], ["O", 0.0696, 0.4182, 0.7813], ["O", 0.2227, 0.126, 0.8937], ["O", 0.6647, 0.3268, 0.9623], ["O", 0.9926, 0.3874, 0.7211], ["O", 0.7538, 0.5523, 0.7355], ["O", 0.4359, 0.2142, 0.8448], ["Hf", 0.5644, 0.3859, 0.8075], ["O", 0.3681, 0.4385, 0.8845], ["O", 0.1684, 0.3624, 0.6654], ["O", 0.1342, 0.3021, 0.9615], ["Ga", 0.7268, 0.7393, 0.6886], ["O", 0.9978, 0.0074, 0.6647], ["O", 0.1615, 0.6018, 0.9006], ["Hf", 0.294, 0.1768, 0.7517], ["Hf", 0.1794, 0.4466, 0.8811], ["O", 0.0746, 0.836, 0.9059], ["O", 0.8716, 0.1547, 0.7875], ["Hf", 0.0539, 0.6473, 0.9301], ["O", 0.5163, 0.499, 0.9625], ["O", 0.4062, 0.4135, 0.7881], ["O", 0.6094, 0.7834, 0.7755], ["O", 0.6001, 0.4868, 0.8488], ["O", 0.2369, 0.7069, 0.7213], ["O", 0.2678, 0.0065, 0.7297], ["Ga", 0.5148, 0.7939, 0.8108], ["Hf", 0.3578, 0.0294, 0.8219], ["O", 0.1799, 0.848, 0.666], ["Hf", 0.5455, 0.657, 0.8724], ["Hf", 0.6713, 0.5062, 0.9373], ["O", 0.0113, 0.5102, 0.9638]]}, "structure_after_r2scan": {"lattice_angstrom": [[9.228, 5.328, 0.0], [-9.228, 5.328, 0.0], [0.0, 0.0, 43.673]], "sites_fractional": [["Si", 0.9994, 0.5033, 0.6272], ["Si", 0.1677, 0.8355, 0.6285], ["Si", 0.0004, 0.0023, 0.6274], ["Si", 0.1661, 0.337, 0.6268], ["Si", 0.3322, 0.6701, 0.6284], ["Si", 0.3325, 0.17, 0.6272], ["Si", 0.5006, 0.5027, 0.6267], ["Si", 0.6694, 0.8383, 0.6282], ["Si", 0.501, 0.0035, 0.6285], ["Si", 0.6666, 0.3364, 0.6275], ["Si", 0.8318, 0.6662, 0.6278], ["Si", 0.8325, 0.1685, 0.6269], ["C", 0.1668, 0.6695, 0.6131], ["C", 0.3343, 0.003, 0.614], ["C", 0.1659, 0.1697, 0.613], ["C", 0.3337, 0.5036, 0.6133], ["C", 0.5011, 0.8363, 0.6144], ["C", 0.5003, 0.3359, 0.6128], ["C", 0.6668, 0.6704, 0.6136], ["C", 0.8339, 0.0022, 0.613], ["C", 0.6656, 0.1688, 0.6134], ["C", 0.8331, 0.5017, 0.6131], ["C", 0.0002, 0.8342, 0.614], ["C", 0.9996, 0.3356, 0.6133], ["Si", 0.1666, 0.6672, 0.5701], ["Si", 0.3337, 0.0005, 0.5703], ["Si", 0.1663, 0.1672, 0.5699], ["Si", 0.3333, 0.5007, 0.57], ["Si", 0.5002, 0.8337, 0.5705], ["Si", 0.5001, 0.3336, 0.5698], ["Si", 0.6667, 0.6675, 0.5701], ["Si", 0.8332, 0.0, 0.5699], ["Si", 0.6659, 0.1668, 0.5701], ["Si", 0.8334, 0.5003, 0.5699], ["Si", 0.0001, 0.833, 0.5704], ["Si", 1.0, 0.3335, 0.5699], ["C", 0.1667, 0.5, 0.5555], ["C", 0.3333, 0.8333, 0.5555], ["C", 0.1667, 1.0, 0.5555], ["C", 0.3333, 0.3333, 0.5555], ["C", 0.5, 0.6667, 0.5555], ["C", 0.5, 0.1667, 0.5555], ["C", 0.6667, 0.5, 0.5555], ["C", 0.8333, 0.8333, 0.5555], ["C", 0.6667, 1.0, 0.5555], ["C", 0.8333, 0.3333, 0.5555], ["C", 0.0, 0.6667, 0.5555], ["C", 0.0, 0.1667, 0.5555], ["Si", 0.1667, 0.5, 0.5122], ["Si", 0.3333, 0.8333, 0.5122], ["Si", 0.1667, 1.0, 0.5122], ["Si", 0.3333, 0.3333, 0.5122], ["Si", 0.5, 0.6667, 0.5122], ["Si", 0.5, 0.1667, 0.5122], ["Si", 0.6667, 0.5, 0.5122], ["Si", 0.8333, 0.8333, 0.5122], ["Si", 0.6667, 1.0, 0.5122], ["Si", 0.8333, 0.3333, 0.5122], ["Si", 0.0, 0.6667, 0.5122], ["Si", 0.0, 0.1667, 0.5122], ["C", 0.1667, 0.6667, 0.4977], ["C", 0.3333, 0.0, 0.4977], ["C", 0.1667, 0.1667, 0.4977], ["C", 0.3333, 0.5, 0.4977], ["C", 0.5, 0.8333, 0.4977], ["C", 0.5, 0.3333, 0.4977], ["C", 0.6667, 0.6667, 0.4977], ["C", 0.8333, 0.0, 0.4977], ["C", 0.6667, 0.1667, 0.4977], ["C", 0.8333, 0.5, 0.4977], ["C", 0.0, 0.8333, 0.4977], ["C", 0.0, 0.3333, 0.4977], ["Si", 0.1667, 0.6667, 0.4545], ["Si", 0.3333, 0.0, 0.4545], ["Si", 0.1667, 0.1667, 0.4545], ["Si", 0.3333, 0.5, 0.4545], ["Si", 0.5, 0.8333, 0.4545], ["Si", 0.5, 0.3333, 0.4545], ["Si", 0.6667, 0.6667, 0.4545], ["Si", 0.8333, 0.0, 0.4545], ["Si", 0.6667, 0.1667, 0.4545], ["Si", 0.8333, 0.5, 0.4545], ["Si", 0.0, 0.8333, 0.4545], ["Si", 0.0, 0.3333, 0.4545], ["C", 1.0, 0.5, 0.4402], ["C", 0.1667, 0.8333, 0.4402], ["C", 0.0, 0.0, 0.4402], ["C", 0.1667, 0.3333, 0.4402], ["C", 0.3333, 0.6667, 0.4402], ["C", 0.3333, 0.1667, 0.4402], ["C", 0.5, 0.5, 0.4402], ["C", 0.6667, 0.8333, 0.4402], ["C", 0.5, 1.0, 0.4402], ["C", 0.6667, 0.3333, 0.4402], ["C", 0.8333, 0.6667, 0.4402], ["C", 0.8333, 0.1667, 0.4402], ["Si", 1.0, 0.5, 0.3969], ["Si", 0.1667, 0.8333, 0.3969], ["Si", 0.0, 0.0, 0.3969], ["Si", 0.1667, 0.3333, 0.3969], ["Si", 0.3333, 0.6667, 0.3969], ["Si", 0.3333, 0.1667, 0.3969], ["Si", 0.5, 0.5, 0.3969], ["Si", 0.6667, 0.8333, 0.3969], ["Si", 0.5, 1.0, 0.3969], ["Si", 0.6667, 0.3333, 0.3969], ["Si", 0.8333, 0.6667, 0.3969], ["Si", 0.8333, 0.1667, 0.3969], ["C", 0.1667, 0.6667, 0.3824], ["C", 0.3333, 0.0, 0.3824], ["C", 0.1667, 0.1667, 0.3824], ["C", 0.3333, 0.5, 0.3824], ["C", 0.5, 0.8333, 0.3824], ["C", 0.5, 0.3333, 0.3824], ["C", 0.6667, 0.6667, 0.3824], ["C", 0.8333, 0.0, 0.3824], ["C", 0.6667, 0.1667, 0.3824], ["C", 0.8333, 0.5, 0.3824], ["C", 0.0, 0.8333, 0.3824], ["C", 0.0, 0.3333, 0.3824], ["H", 0.1667, 0.6667, 0.3579], ["H", 0.3333, 0.0, 0.3579], ["H", 0.1667, 0.1667, 0.3579], ["H", 0.3333, 0.5, 0.3579], ["H", 0.5, 0.8333, 0.3579], ["H", 0.5, 0.3333, 0.3579], ["H", 0.6667, 0.6667, 0.3579], ["H", 0.8333, 0.0, 0.3579], ["H", 0.6667, 0.1667, 0.3579], ["H", 0.8333, 0.5, 0.3579], ["H", 0.0, 0.8333, 0.3579], ["H", 0.0, 0.3333, 0.3579], ["Si", 0.0003, 0.4977, 0.0014], ["Si", 0.1691, 0.8312, 0.0007], ["Si", 0.0, 0.9985, 0.9997], ["Si", 0.1599, 0.3264, 0.9983], ["Si", 0.3298, 0.6655, 0.9992], ["Si", 0.331, 0.1639, 0.9987], ["Si", 0.5025, 0.5026, 0.9985], ["Si", 0.6656, 0.8336, 0.9991], ["Si", 0.4993, 0.0013, 0.0002], ["Si", 0.6681, 0.3316, 0.0006], ["Si", 0.8356, 0.6669, 0.0012], ["Si", 0.8321, 0.1666, 0.001], ["C", 0.1668, 0.6654, 0.0151], ["C", 0.3333, 0.9999, 0.0145], ["C", 0.1669, 0.1653, 0.014], ["C", 0.3317, 0.4974, 0.0119], ["C", 0.498, 0.8328, 0.0135], ["C", 0.4998, 0.3335, 0.0125], ["C", 0.6672, 0.6676, 0.0141], ["C", 0.8323, 0.9989, 0.0139], ["C", 0.6658, 0.1657, 0.0148], ["C", 0.8328, 0.4983, 0.015], ["C", 0.0023, 0.8332, 0.0141], ["C", 0.9989, 0.3311, 0.015], ["Si", 0.1671, 0.6666, 0.0579], ["Si", 0.3331, 0.9999, 0.0576], ["Si", 0.1668, 0.1664, 0.0572], ["Si", 0.3328, 0.4992, 0.0567], ["Si", 0.4994, 0.8332, 0.0572], ["Si", 0.4996, 0.3335, 0.057], ["Si", 0.6666, 0.6669, 0.0574], ["Si", 0.833, 0.9996, 0.0574], ["Si", 0.6665, 0.1665, 0.0579], ["Si", 0.833, 0.4993, 0.0579], ["Si", 0.0007, 0.8336, 0.0576], ["Si", 0.9999, 0.3326, 0.0578], ["C", 0.1667, 0.5, 0.0719], ["C", 0.3333, 0.8333, 0.0719], ["C", 0.1667, 1.0, 0.0719], ["C", 0.3333, 0.3333, 0.0719], ["C", 0.5, 0.6667, 0.0719], ["C", 0.5, 0.1667, 0.0719], ["C", 0.6667, 0.5, 0.0719], ["C", 0.8333, 0.8333, 0.0719], ["C", 0.6667, 1.0, 0.0719], ["C", 0.8333, 0.3333, 0.0719], ["C", 0.0, 0.6667, 0.0719], ["C", 0.0, 0.1667, 0.0719], ["Si", 0.1667, 0.5, 0.1153], ["Si", 0.3333, 0.8333, 0.1153], ["Si", 0.1667, 1.0, 0.1153], ["Si", 0.3333, 0.3333, 0.1153], ["Si", 0.5, 0.6667, 0.1153], ["Si", 0.5, 0.1667, 0.1153], ["Si", 0.6667, 0.5, 0.1153], ["Si", 0.8333, 0.8333, 0.1153], ["Si", 0.6667, 1.0, 0.1153], ["Si", 0.8333, 0.3333, 0.1153], ["Si", 0.0, 0.6667, 0.1153], ["Si", 0.0, 0.1667, 0.1153], ["C", 0.1667, 0.6667, 0.1297], ["C", 0.3333, 0.0, 0.1297], ["C", 0.1667, 0.1667, 0.1297], ["C", 0.3333, 0.5, 0.1297], ["C", 0.5, 0.8333, 0.1297], ["C", 0.5, 0.3333, 0.1297], ["C", 0.6667, 0.6667, 0.1297], ["C", 0.8333, 0.0, 0.1297], ["C", 0.6667, 0.1667, 0.1297], ["C", 0.8333, 0.5, 0.1297], ["C", 0.0, 0.8333, 0.1297], ["C", 0.0, 0.3333, 0.1297], ["Si", 0.1667, 0.6667, 0.173], ["Si", 0.3333, 0.0, 0.173], ["Si", 0.1667, 0.1667, 0.173], ["Si", 0.3333, 0.5, 0.173], ["Si", 0.5, 0.8333, 0.173], ["Si", 0.5, 0.3333, 0.173], ["Si", 0.6667, 0.6667, 0.173], ["Si", 0.8333, 0.0, 0.173], ["Si", 0.6667, 0.1667, 0.173], ["Si", 0.8333, 0.5, 0.173], ["Si", 0.0, 0.8333, 0.173], ["Si", 0.0, 0.3333, 0.173], ["C", 1.0, 0.5, 0.1872], ["C", 0.1667, 0.8333, 0.1872], ["C", 0.0, 0.0, 0.1872], ["C", 0.1667, 0.3333, 0.1872], ["C", 0.3333, 0.6667, 0.1872], ["C", 0.3333, 0.1667, 0.1872], ["C", 0.5, 0.5, 0.1872], ["C", 0.6667, 0.8333, 0.1872], ["C", 0.5, 1.0, 0.1872], ["C", 0.6667, 0.3333, 0.1872], ["C", 0.8333, 0.6667, 0.1872], ["C", 0.8333, 0.1667, 0.1872], ["Si", 1.0, 0.5, 0.2306], ["Si", 0.1667, 0.8333, 0.2306], ["Si", 0.0, 0.0, 0.2306], ["Si", 0.1667, 0.3333, 0.2306], ["Si", 0.3333, 0.6667, 0.2306], ["Si", 0.3333, 0.1667, 0.2306], ["Si", 0.5, 0.5, 0.2306], ["Si", 0.6667, 0.8333, 0.2306], ["Si", 0.5, 1.0, 0.2306], ["Si", 0.6667, 0.3333, 0.2306], ["Si", 0.8333, 0.6667, 0.2306], ["Si", 0.8333, 0.1667, 0.2306], ["C", 0.1667, 0.6667, 0.245], ["C", 0.3333, 0.0, 0.245], ["C", 0.1667, 0.1667, 0.245], ["C", 0.3333, 0.5, 0.245], ["C", 0.5, 0.8333, 0.245], ["C", 0.5, 0.3333, 0.245], ["C", 0.6667, 0.6667, 0.245], ["C", 0.8333, 0.0, 0.245], ["C", 0.6667, 0.1667, 0.245], ["C", 0.8333, 0.5, 0.245], ["C", 0.0, 0.8333, 0.245], ["C", 0.0, 0.3333, 0.245], ["H", 0.1667, 0.6667, 0.2695], ["H", 0.3333, 0.0, 0.2695], ["H", 0.1667, 0.1667, 0.2695], ["H", 0.3333, 0.5, 0.2695], ["H", 0.5, 0.8333, 0.2695], ["H", 0.5, 0.3333, 0.2695], ["H", 0.6667, 0.6667, 0.2695], ["H", 0.8333, 0.0, 0.2695], ["H", 0.6667, 0.1667, 0.2695], ["H", 0.8333, 0.5, 0.2695], ["H", 0.0, 0.8333, 0.2695], ["H", 0.0, 0.3333, 0.2695], ["O", 0.4962, 0.4993, 0.6648], ["Hf", 0.328, 0.8731, 0.6977], ["O", 0.9578, 0.8589, 0.7854], ["O", 0.7819, 0.094, 0.9084], ["O", 0.869, 0.0647, 0.7219], ["O", 0.4819, 0.8964, 0.8183], ["O", 0.4387, 0.589, 0.8323], ["Hf", 0.3114, 0.9987, 0.9322], ["O", 0.8413, 0.1921, 0.848], ["Hf", 0.7714, 0.7029, 0.7556], ["O", 0.8219, 0.1612, 0.6639], ["O", 0.0041, 0.504, 0.6645], ["O", 0.6756, 0.1903, 0.7212], ["O", 0.824, 0.1659, 0.963], ["Ga", 0.4939, 0.6926, 0.9422], ["Hf", 0.3431, 0.3444, 0.6897], ["O", 0.8163, 0.6528, 0.6651], ["Hf", 0.9753, 0.1389, 0.9358], ["O", 0.3035, 0.4722, 0.7204], ["O", 0.4693, 0.3067, 0.7217], ["Hf", 0.2843, 0.4349, 0.8002], ["O", 0.0788, 0.254, 0.898], ["O", 0.8374, 0.6578, 0.9639], ["Ga", 0.0022, 0.0417, 0.8001], ["Hf", 0.922, 0.3177, 0.8128], ["O", 0.6064, 0.6532, 0.7212], ["Hf", 0.9746, 0.7147, 0.8157], ["Hf", 0.6588, 0.1591, 0.9306], ["O", 0.1733, 0.1881, 0.7809], ["O", 0.6381, 0.3303, 0.9019], ["O", 0.515, 0.8761, 0.7188], ["Ga", 0.4575, 0.2615, 0.8805], ["O", 0.8971, 0.536, 0.9142], ["O", 0.9955, 0.9994, 0.9625], ["O", 0.1524, 0.3852, 0.8376], ["O", 0.1593, 0.1716, 0.7214], ["O", 0.7438, 0.3074, 0.7974], ["Hf", 0.8196, 0.5204, 0.8723], ["O", 0.6874, 0.8354, 0.8527], ["O", 0.4691, 0.659, 0.9019], ["O", 0.5008, 0.0185, 0.9622], ["O", 0.3268, 0.6673, 0.9608], ["O", 0.9454, 0.5212, 0.8351], ["Hf", 0.1468, 0.5076, 0.6934], ["O", 0.329, 0.1504, 0.9611], ["O", 0.3219, 0.6709, 0.666], ["O", 0.4311, 0.1288, 0.7847], ["O", 0.9514, 0.9744, 0.9003], ["O", 0.6804, 0.847, 0.667], ["O", 0.8884, 0.8246, 0.7187], ["Hf", 0.0248, 0.2372, 0.7473], ["Hf", 0.0869, 0.9404, 0.8757], ["O", 0.3572, 0.6303, 0.78], ["O", 0.483, 0.0423, 0.9067], ["Ga", 0.9971, 0.0085, 0.7041], ["O", 0.328, 0.1841, 0.6644], ["O", 0.6642, 0.34, 0.6648], ["Hf", 0.6944, 0.0444, 0.6974], ["O", 0.1796, 0.8939, 0.831], ["Hf", 0.677, 0.3632, 0.7089], ["Hf", 0.8381, 0.0278, 0.8685], ["O", 0.9208, 0.7346, 0.8573], ["O", 0.6543, 0.8309, 0.9615], ["O", 0.185, 0.8261, 0.9628], ["O", 0.5041, 0.9995, 0.6671], ["O", 0.7136, 0.6141, 0.8988], ["O", 0.0075, 0.0311, 0.8421], ["O", 0.7777, 0.5908, 0.7957], ["Hf", 0.4399, 0.6787, 0.7371], ["O", 0.0928, 0.3984, 0.7808], ["O", 0.2783, 0.1033, 0.8932], ["O", 0.673, 0.3293, 0.962], ["O", 0.9978, 0.367, 0.7217], ["O", 0.7701, 0.5317, 0.736], ["O", 0.4894, 0.2042, 0.8426], ["Hf", 0.6061, 0.3745, 0.8065], ["O", 0.4041, 0.4023, 0.8801], ["O", 0.1775, 0.3532, 0.6655], ["O", 0.1313, 0.3006, 0.9616], ["Ga", 0.7304, 0.726, 0.6881], ["O", 0.0013, 0.0034, 0.6641], ["O", 0.1726, 0.5645, 0.8994], ["Hf", 0.323, 0.162, 0.7512], ["Hf", 0.2256, 0.4294, 0.8806], ["O", 0.1433, 0.8304, 0.9064], ["O", 0.9004, 0.1325, 0.7872], ["Hf", 0.1013, 0.6395, 0.9309], ["O", 0.5244, 0.5221, 0.9595], ["O", 0.4458, 0.3914, 0.7858], ["O", 0.632, 0.7631, 0.7744], ["O", 0.6447, 0.4826, 0.847], ["O", 0.2441, 0.6849, 0.7216], ["O", 0.2897, 0.9917, 0.7284], ["Ga", 0.5222, 0.7578, 0.8072], ["Hf", 0.3932, 0.0121, 0.8212], ["O", 0.1841, 0.8416, 0.6659], ["Hf", 0.577, 0.6286, 0.8686], ["Hf", 0.6973, 0.5093, 0.9373], ["O", 0.0107, 0.502, 0.9647]]}, "definitions": "The barrier for holes is the channel's valence edge less the insulator's, and that for electrons is the insulator's conduction edge less the channel's. By our own rule, the glass's valence edge passes over one filled level for every 20 anions, which in oxides usually puts it 0.2 to 0.7 eV under the highest, and with nitrogen can put it further. Its conduction edge passes over up to as many empty levels that are spread over fewer than ten atoms.", "run_times": ["r²SCAN and HSE06 on the channel's crystal (8 atoms): 8 s on 16 vCPUs (Intel Xeon).", "melt, quench and vibrations of the glass with PET-MAD, 6 runs (116 atoms): 2,748 to 3,529 s each on 4 vCPUs (AMD EPYC).", "r²SCAN relaxation of the glass in the DFT code, 6 runs (116 atoms): 183 to 1,103 s each on 16 vCPUs (AMD EPYC).", "levels of the glass in the DFT code, once with HSE06 and twice with dielectric-dependent PBE0, 6 runs (116 atoms): 951 to 1,694 s each on 16 vCPUs (AMD EPYC).", "melt and quench of the insulator on the channel with PET-MAD, 10 runs (267 atoms): 1,238 to 2,472 s each on 16 vCPUs (AMD EPYC).", "r²SCAN relaxation of the stack in the DFT code, 10 runs (363 atoms): 192 to 507 s each on 16 vCPUs (AMD EPYC)."]}